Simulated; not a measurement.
{"formula": "KMn(CN)3", "space_group": "P2_1/c", "property": "relaxed structure and formation energy", "method": {"name": "r²SCAN", "program": "dft", "known_error": "On compounds other than oxides and halides in our tests, it missed measured formation enthalpies by 0.06 eV per atom and volumes by 1.6% on average. Its competing phases and elements may have used one too. Put on one zero, their energies agreed within 0.13 meV per atom in nine of ten, but about one magnetic run in fifty ended in another state."}, "notes": ["A learned potential took the relaxation's first steps, and DFT finished it. No distortion of lower symmetry was looked for, except any that an order of spins or orbitals brings, so the crystal may be unstable against one.", "The hull is built from a list of measured and predicted phases of these elements, in the same method. Most of those were relaxed by a learned potential and then loosely by DFT, which in a few left the potential's cell as it was.", "In our tests the cohesive energies of 22 transition metals missed by 0.4 eV per atom on average, and a compound carries its elements' errors in proportion.", "A label such as Mn1 counts that element's sites, in the structure's order.", "r²SCAN can choose the wrong magnetic order, or give one to a crystal that really has none."], "caution": "Some of these results are doubtful; see the notes after them.", "structure": {"cell": {"a": 6.777, "b": 7.376, "c": 11.997, "beta": 123.34}, "sites": [["K", "4e", 0.2178, 0.0769, 0.7447], ["Mn", "2a", 0, 0, 0], ["Mn", "2d", 0.5, 0, 0.5], ["C", "4e", 0.2384, 0.1485, 0.4646], ["C", "4e", 0.3182, 0.7202, 0.9611], ["C", "4e", 0.3836, 0.0179, 0.3137], ["N", "4e", 0.0807, 0.2414, 0.4434], ["N", "4e", 0.205, 0.648, 0.4378], ["N", "4e", 0.3122, 0.032, 0.2002]], "relaxed_in": "r²SCAN", "before_relaxation": {"source": "a measured one from the Crystallography Open Database", "space_group": "P2_1/c", "cell": {"a": 6.976, "b": 7.412, "c": 12.319, "beta": 124.28}, "sites": [["K", "4e", 0.2292, 0.0679, 0.7496], ["Mn", "2a", 0, 0, 0], ["Mn", "2d", 0.5, 0, 0.5], ["C", "4e", 0.2385, 0.1329, 0.4651], ["C", "4e", 0.3244, 0.7183, 0.9612], ["C", "4e", 0.3831, 0.0167, 0.3095], ["N", "4e", 0.0987, 0.2417, 0.4515], ["N", "4e", 0.2045, 0.6576, 0.4419], ["N", "4e", 0.3094, 0.025, 0.1993]]}}, "values": {"formation_energy_eV_per_atom": -0.204, "energy_above_hull_meV_per_atom": 138, "cohesive_energy_eV_per_atom": 5.37, "band_gap_eV": 0.28, "gap_is_direct": false, "least_direct_gap_eV": 0.51, "density_g_per_cm3": 2.28, "volume_Å3_per_atom": 15.66, "magnetic_order": "ferrimagnetic", "kind_of_order_is_decided_in_this_method": false, "net_moment_μB_per_formula_unit": 2.0, "dimensions_of_bonding": 3, "is_polar": false, "nearest_neighbours_Å": {"C–N": 1.17, "Mn–C": 1.92, "Mn–N": 2.17, "K–N": 2.89}, "neighbours": {"K": "7 N at 2.89 to 3.42 Å and 5 C at 3.14 to 3.27 Å [3 more C at 3.48 to 3.52 Å]", "Mn1": "6 N (2 at 2.17, 2 at 2.19 and 2 at 2.20 Å) [MnN₆ octahedron]", "Mn2": "6 C (4 at 1.92 and 2 at 1.93 Å) [MnC₆ octahedron]", "C1 and C3": "1 N at 1.17 Å, 1 Mn at 1.92 Å (N–C–Mn 179°) and 2 K at 3.14 to 3.27 Å", "C2": "1 N at 1.17 Å, 1 Mn at 1.93 Å (N–C–Mn 179°) and 1 K at 3.25 Å", "N1": "1 C at 1.17 Å, 1 Mn at 2.19 Å (C–N–Mn 143°) and 3 K (1 at 3.11, 1 at 3.28 and 1 at 3.42 Å)", "N2 and N3": "1 C at 1.17 Å, 1 Mn at 2.17 to 2.20 Å (C–N–Mn 142 to 144°) and 2 K at 2.89 to 3.20 Å"}, "shortest_distances_of_other_pairs_Å": {"K–Mn": 3.97}, "lowest_mixture_of_other_formulas": [{"formula": "MnCN2", "space_group": "P6_3/mmc", "share_of_atoms": 0.5, "formation_energy_eV_per_atom": -0.31, "structure_is_from": "our own calculations"}, {"formula": "K2CN2", "space_group": "C2/m", "share_of_atoms": 0.312, "formation_energy_eV_per_atom": -0.598, "structure_is_from": "the Materials Project"}, {"formula": "C", "share_of_atoms": 0.188}], "energy_above_that_mixture_meV_per_atom": 138}, "measured": ["Measured at 293 K: a = 6.976 Å, b = 7.412 Å, c = 12.319 Å and β = 124.28° (Inorganic Chemistry, 2010; COD 4314773). The relaxed volume is 4.8% smaller. In the measured cell, the relaxed fractional coordinates put every atom within 0.12 Å of its measured place.", "Measured: volume 16.45 Å³/atom (293 K, diffraction)."], "notes_on_the_results": {"notes": ["The formation energy is relative to bcc K, antiferromagnetic δ-Mn (lower in r²SCAN than its usual form), graphite and N₂ molecules.", "The MnCN₂ in the mixture lies 6 meV per atom below a measured form, which is in space group R-3m (COD 1100721).", "Another structure of this formula, one from the Materials Project in space group P2_1/c too, is level with the crystal, and has nearly the same volume.", "The relaxed crystal is itself among the listed phases, and the Materials Project or the COD lists a sample in its space group.", "The magnetic order is undecided, since the lowest states are too close to rank with confidence.", "Against the structure on which the magnetic orders were first compared, the lowest one's relaxation strains the crystal by up to 3.0% and shifts atoms by up to 0.08 Å.", "The band gap is indirect, from Γ to the zone-boundary point k = (0.5, 0, 0). Both edges of the gap belong to the majority spin. The least direct gap within one spin lies at a point near k = (0.25, 0.29, 0.24). Here k is in the reciprocal axes of the conventional cell.", "Calculated moments can open a gap as narrow as this crystal's in one that is really a metal, as r²SCAN's do in TaSe₂, though a real gap may also be wider."]}, "run_times": {"relaxation_and_ground_state": ["The learned potential PET-OMat, first guess at the structure, which DFT may not use (32 atoms): 13 s on 4 vCPUs (AMD EPYC).", "r²SCAN single point, 20 runs (spin-polarised): from 14 s (32 atoms, 24 k-points) to 54 s (64 atoms, 3×3×3 k-mesh, light settings) on 16 vCPUs (AMD EPYC), summing to 12 min.", "r²SCAN relaxation (32 atoms, 90 k-points, spin-polarised, 9 steps): 6.4 min on 16 vCPUs (AMD EPYC).", "r²SCAN single point, 7 runs (32 atoms, spin-polarised): from 20 s (36 k-points, light settings) to 85 s (96 k-points) on 16 vCPUs (AMD EPYC), summing to 4.8 min.", "r²SCAN relaxation, 3 runs (spin-polarised): from 88 s (32 atoms, 36 k-points, 11 steps) to 3.4 min (64 atoms, 3×3×3 k-mesh, 10 steps) on 16 vCPUs (AMD EPYC), summing to 6.6 min.", "r²SCAN single point with band energies, 3 runs (32 atoms, 90 k-points, spin-polarised): from 37 s (bands at 15 k-points) to 68 s (bands at 98 k-points) on 16 vCPUs (AMD EPYC), summing to 2.8 min.", "Together these used 8.6 vCPU-hours."]}}